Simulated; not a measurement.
{"formula": "ZnIn9Bi2", "space_group": "P4/mmm", "property": "electric field gradients and quadrupole couplings", "method": {"name": "r²SCAN", "program": "dft", "known_error": "In our tests on 74 crystals, 83 quadrupole couplings of various elements lay typically 10% from the measured ones, and within 25% four times in five, though small ones can be far off."}, "notes": ["The gradients are for atoms at rest. Vzz is the tensor's principal value of largest size. A coupling is the size of eQVzz/h, for the isotope's tabulated quadrupole moment Q (Stone, IAEA, INDC(NDS)-0833, 2021, and for Bi arXiv:2503.19488). A site's number counts its element's sites in the structure's order. The gradients are calculated with harder PAW data than usual, which can change the gradients at elements other than Bi by about a tenth.", "Spin–orbit coupling is left out, which can move the gradients at and beside In and Bi. In our tests it moved some heavy elements' by next to nothing, and Bi's in Bi₂Se₃ by over half."], "caution": "Some of these results are doubtful; see the notes after them.", "structure": {"cell": {"a": 4.377, "c": 16.799}, "sites": [["Zn", "1a", 0, 0, 0], ["In", "1c", 0.5, 0.5, 0], ["In", "2e", 0, 0.5, 0.5], ["In", "2h", 0.5, 0.5, 0.2912], ["In", "4i", 0, 0.5, 0.1417], ["Bi", "2g", 0, 0, 0.3495]], "relaxed_in": "r²SCAN", "starting_structure": "a calculated one from the Alexandria database"}, "values": {"sites": {"Zn": {"Vzz_1e21_V_per_m2": 1.04, "asymmetry": 0.0, "isotope": "67Zn", "quadrupole_coupling_size_MHz": 3.07, "highest_NQR_line_MHz": 0.92}, "In1": {"Vzz_1e21_V_per_m2": -0.75, "asymmetry": 0.0, "isotope": "115In", "quadrupole_coupling_size_MHz": 13.9, "highest_NQR_line_MHz": 2.32}, "In2": {"Vzz_1e21_V_per_m2": 5.76, "asymmetry": 0.32, "isotope": "115In", "quadrupole_coupling_size_MHz": 107, "highest_NQR_line_MHz": 17.8}, "In3": {"Vzz_1e21_V_per_m2": 4.67, "asymmetry": 0.0, "isotope": "115In", "quadrupole_coupling_size_MHz": 87.2, "highest_NQR_line_MHz": 14.5}, "In4": {"Vzz_1e21_V_per_m2": 5.2, "asymmetry": 0.59, "isotope": "115In", "quadrupole_coupling_size_MHz": 97.1, "highest_NQR_line_MHz": 15.7}, "Bi": {"Vzz_1e21_V_per_m2": 10.8, "asymmetry": 0.0, "Vzz_axis": "along c", "isotope": "209Bi", "quadrupole_coupling_size_MHz": 110, "highest_NQR_line_MHz": 18.3}}}, "ground_state": {"method": "r²SCAN", "program": "dft", "energy_above_hull_meV_per_atom": 84, "magnetic_order": "none"}, "notes_on_the_results": {"notes": ["At Bi, a coarser mesh of k-points changes the gradient by 12%.", "By Löwdin's projections, Bi's p orbital along the axis of Vzz holds 0.98 electrons, and the two across it 1.05 each on average. These counts move charge from anions to cations, so they compare only between sites with like neighbours, and to about 0.03 electron. In our tests an imbalance of under 0.2 electron followed the gradient poorly.", "At Zn, In1, In2, In3 and In4, a coarser mesh of k-points may change the gradient by up to a quarter, or by 0.04 × 10²¹ V/m² where it is small.", "The remaining notes are on the crystal's structure and ground state.", "The crystal's relaxation moved far from the starting structure."]}, "run_times": {"this_property": ["r²SCAN single point with electric field gradients (12 atoms, 576 k-points, 800 eV cutoff): 46 s on 16 vCPUs (AMD EPYC).", "r²SCAN single point with electric field gradients (12 atoms, 256 k-points, 800 eV cutoff): 65 s on 4 vCPUs (AMD EPYC).", "r²SCAN single point (12 atoms, 256 k-points): 26 s on 4 vCPUs (AMD EPYC).", "Together these used 18 vCPU-minutes."]}}